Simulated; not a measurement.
{"material": "Ga(010) on YVO₄(110) (zircon structure)", "family": "metal films on oxides and halides", "design": {"metal": "Ga(010)", "substrate": "YVO4(110)"}, "interface": "Ga(010) on YVO₄(110) (zircon structure)", "metal_structure": "α-gallium", "model": "A clean film on a clean face, at 0 K. It is strained to a common cell with at least six of its atoms to a layer, and never to a smaller one or a multiple of that, even where the two lattices match, so it usually meets the face at many different sites. The work of adhesion is the work to part them, or twice the metal's surface energy if that is less. The contact angle follows from it by the Young–Dupré equation.", "method": "r²SCAN+rVV10 with PAW at 450 eV, in the DFT code. The learned potential PET-MAD searched for the face's reconstruction and the film's placing, and DFT relaxed the lowest that it found, with the ceramic's lower half held and the film's outer layers rigid. There is no dipole correction. Each material's crystal and surface energy, and an insulator's band edges, were calculated once beforehand, and aren't among this design's timed runs.", "check_against_measurements": {"summary": "The work of adhesion was compared with published wetting, mostly read at second hand (Harding 1970, Ogino 1973, Li 1992, Gladkikh 2015, and others). Nearly all is of liquid drops, whose works were divided by 0.78, the median ratio of the liquids' measured tensions to the calculated surface energies. On 46 pairs, changes were 0.73 J/m² off, against 0.84 for predicting none, but changes of substrate alone were no better than predicting none, and Fe, Co and Ni on silica came out about 1 J/m² too low. So the least change is supported only for a change of metal. A single contact angle, fitted to all pairs, does better, at 0.60. Pairs that reacted in the laboratory were left out, though some are allowed here, such as Ti on MgO. The angle was not scored, and the height and the barrier are unchecked. Three pairs that were found later, on Y₂O₃ and BaTiO₃, were missed by 0.4 to 0.6 J/m², and leave those figures nearly as they are. Only 16 of the listed crystals were compared, so the rest are unchecked, as are films of Sb, Bi and compounds.", "properties": {"work of adhesion": {"bar": "missed, with an error in a change of 0.73 J/m² where at most 0.45 was allowed, and 73% of signs right where 80% were needed", "least_change_taken_as_resolved": "0.8 J/m²"}}, "failed": {"a work of adhesion's change between two substrates": "an error in a change of 0.68 J/m², against a bar of 0.45 and 0.60 for predicting no change"}}, "known_limit": "The work to part is the strained film's, while the metal's surface energy is the unstrained one. The contact angle, the cap on the work of adhesion and any interface energy therefore mix the two, and may be biased where the strain changes the film's area by over 5%, as it does in this cell. The size of that bias wasn't calculated.", "warnings": ["A barrier below about 1 eV may be no barrier at all, since r²SCAN's Fermi level stops near its own conduction edge, which lies up to 0.8 eV below HSE06's.", "There is no Hubbard U, and no spin unless the metal is a magnet, so electrons that pass to the oxide's cations are poorly described."], "caution": "Some of these results are doubtful; see the notes after them.", "work_of_adhesion_J_per_m2": 0.64, "work_to_part_J_per_m2": 0.64, "work_to_part_before_sides_relax_J_per_m2": 1.12, "work_to_part_by_PET_MAD_J_per_m2": 0.5, "given_back_as_sides_relax_J_per_m2": {"film": 0.21, "ceramic": 0.27}, "contact_angle_degrees": 121, "metal_surface_energy_J_per_m2": 1.32, "ceramic_surface_energy_mean_of_both_faces_J_per_m2": 1.07, "first_layer_above_highest_ceramic_atom_angstrom": 1.54, "first_layer_to_nearest_ceramic_atom": {"Ga–O": {"least_angstrom": 1.94, "mean_angstrom": 2.51, "film_atoms": 10, "film_atoms_near_the_least": 5, "near_means_within_angstrom": 0.35}, "Ga–Y": {"least_angstrom": 3.16, "mean_angstrom": 3.53, "film_atoms": 10, "film_atoms_near_the_least": 5, "near_means_within_angstrom": 0.35}, "Ga–V": {"least_angstrom": 3.22, "mean_angstrom": 3.37, "film_atoms": 10, "film_atoms_near_the_least": 9, "near_means_within_angstrom": 0.35}}, "in_the_top_angstrom_of_a_cell_of_the_bare_face": "2 O and 1 V", "area_angstrom2": 94.5, "film_principal_strains": [-0.0089, -0.0478], "angle_as_laid_between_film_shortest_in_plane_bond_and_face_shortest_repeat_degrees": 19.9, "k_mesh": [4, 2, 1], "electron_barrier_with_HSE06_edges_eV": 0.35, "ceramic_HSE06_gap_on_its_mesh_eV": 4.5, "barrier_range_over_the_middle_atoms_eV": 0.5, "barrier_definition": "The bulk's HSE06 conduction edge, lined up on the electrostatic potential at the slab's middle atoms, less the slab's r²SCAN+rVV10 Fermi level. The range is the span of those atoms' line-ups. That span is between single sites of a thin, relaxed slab, and isn't the mean's error. In 173 test designs the innermost atoms alone moved the mean by at most about 0.25 eV.", "bulk_HSE06_and_r2SCAN_edges_seconds_on_16_CPUs": 278, "crystals": ["YVO₄ is indexed in I41/amd, with a = 7.105 Å, c = 6.272 Å, as DFT relaxed it. It started from the Crystallography Open Database's entry 9009764, which PET-MAD relaxed first.", "Ga is indexed in Cmce, with a = 4.461 Å, b = 7.564 Å, c = 4.491 Å, as DFT relaxed it."], "structure_relaxed_by_PET_MAD": {"cell_angstrom": [[3.321, 5.32, 0.0], [-14.445, 5.32, 0.0], [0.0, 0.0, 31.465]], "elements": ["O", "O", "O", "O", "O", "O", "Y", "Y", "Y", "V", "V", "V", "O", "O", "O", "O", "O", "O", "O", "O", "O", "O", "O", "O", "Y", "Y", "Y", "V", "V", "V", "O", "O", "O", "O", "O", "O", "O", "O", "O", "O", "O", "O", "Y", "Y", "Y", "V", "V", "V", "O", "O", "O", "O", "O", "O", "O", "O", "O", "O", "O", "O", "Y", "Y", "Y", "V", "V", "V", "O", "O", "O", "O", "O", "O", "Ga", "Ga", "Ga", "Ga", "Ga", "Ga", "Ga", "Ga", "Ga", "Ga", "Ga", "Ga", "Ga", "Ga", "Ga", "Ga", "Ga", "Ga", "Ga", "Ga", "Ga", "Ga", "Ga", "Ga", "Ga", "Ga", "Ga", "Ga", "Ga", "Ga", "Ga", "Ga", "Ga", "Ga", "Ga", "Ga", "Ga", "Ga", "Ga", "Ga", "Ga", "Ga", "Ga", "Ga", "Ga", "Ga", "Ga", "Ga", "Ga", "Ga", "Ga", "Ga", "Ga", "Ga", "Ga", "Ga", "Ga", "Ga", "Ga", "Ga"], "positions_angstrom": [[-5.544, 6.772, 5.5], [-11.466, 6.772, 5.5], [-2.943, 1.452, 5.5], [-8.184, 9.192, 5.501], [0.339, 3.871, 5.501], [-5.583, 3.871, 5.501], [-9.826, 7.982, 6.578], [-1.302, 2.661, 6.578], [-7.224, 2.661, 6.578], [-5.565, 5.322, 6.372], [-11.487, 5.322, 6.372], [0.357, 5.322, 6.372], [-4.141, 5.684, 7.326], [-10.063, 5.684, 7.326], [1.782, 5.684, 7.326], [-12.914, 4.96, 7.323], [-1.069, 4.96, 7.323], [-6.992, 4.96, 7.323], [-8.25, 7.56, 8.087], [0.273, 2.24, 8.087], [-5.649, 2.24, 8.087], [-5.48, 8.402, 8.085], [-11.402, 8.402, 8.085], [-2.879, 3.082, 8.085], [-8.525, 5.32, 8.95], [3.319, 5.32, 8.95], [-2.603, 5.32, 8.95], [-6.864, 7.98, 9.0], [1.659, 2.66, 9.0], [-4.263, 2.66, 9.0], [-6.654, 6.565, 9.915], [-12.576, 6.565, 9.915], [-0.731, 6.565, 9.915], [-10.393, 4.076, 9.915], [1.451, 4.076, 9.915], [-4.471, 4.076, 9.915], [-10.018, 9.385, 10.545], [-1.498, 4.067, 10.621], [-7.451, 4.07, 10.67], [-3.707, 6.568, 10.674], [-9.592, 6.558, 10.581], [-1.072, 1.251, 10.65], [-5.584, 5.311, 11.529], [-11.474, 5.327, 11.438], [0.363, 5.327, 11.496], [-9.814, 7.984, 11.468], [-1.3, 2.667, 11.554], [-3.929, 7.977, 11.59], [-8.461, 8.449, 12.413], [0.05, 3.141, 12.522], [-5.874, 3.122, 12.518], [-5.308, 7.514, 12.522], [-11.198, 7.543, 12.373], [-2.7, 2.216, 12.445], [-9.904, 4.88, 13.113], [1.928, 4.965, 13.233], [-3.957, 4.868, 13.223], [-7.219, 5.75, 13.259], [-13.102, 5.849, 12.968], [-1.27, 5.745, 13.158], [-6.953, 8.015, 13.939], [1.739, 2.71, 13.89], [-4.267, 2.618, 13.961], [-8.634, 5.367, 14.151], [0.111, -0.017, 14.02], [-2.578, 5.266, 14.155], [-8.624, 3.901, 15.148], [-10.674, 9.129, 14.638], [-2.359, 3.715, 14.991], [-8.969, 6.902, 14.919], [0.254, 1.36, 15.17], [-2.745, 6.76, 15.072], [-12.449, 9.564, 16.861], [-22.551, 15.849, 16.581], [-17.333, 12.881, 16.884], [-13.273, 14.194, 16.942], [-21.126, 11.662, 16.654], [-14.582, 10.898, 16.527], [-10.522, 11.627, 17.043], [-19.77, 13.8, 16.986], [-16.005, 15.058, 16.6], [-23.926, 12.458, 16.843], [-11.833, 7.437, 18.287], [-22.163, 13.727, 18.286], [-16.658, 10.896, 18.43], [-12.773, 11.808, 18.356], [-18.005, 15.138, 18.445], [-14.368, 8.592, 18.34], [-24.586, 14.758, 18.331], [-19.126, 11.602, 18.439], [-15.11, 13.009, 18.322], [-20.534, 15.802, 18.435], [-14.418, 9.202, 20.758], [-10.201, 10.266, 20.758], [-19.532, 12.394, 20.758], [-15.315, 13.458, 20.758], [-20.429, 16.65, 20.758], [-12.605, 11.138, 20.758], [-22.833, 17.522, 20.758], [-17.719, 14.33, 20.758], [-16.823, 10.074, 20.758], [-21.937, 13.266, 20.758], [-10.649, 12.394, 22.183], [-24.198, 13.458, 22.183], [-19.084, 10.266, 22.183], [-14.866, 11.33, 22.183], [-19.98, 14.522, 22.183], [-12.157, 9.01, 22.183], [-22.385, 15.394, 22.183], [-17.271, 12.202, 22.183], [-13.054, 13.266, 22.183], [-21.488, 11.138, 22.183], [-12.31, 9.734, 24.54], [-22.537, 16.118, 24.54], [-17.424, 12.926, 24.54], [-13.206, 13.99, 24.54], [-21.641, 11.862, 24.54], [-14.714, 10.606, 24.54], [-10.496, 11.67, 24.54], [-19.828, 13.798, 24.54], [-15.61, 14.862, 24.54], [-24.046, 12.734, 24.54], [-11.861, 7.606, 25.965], [-22.089, 13.99, 25.965], [-16.975, 10.798, 25.965], [-12.758, 11.862, 25.965], [-17.872, 15.054, 25.965], [-14.266, 8.478, 25.965], [-24.494, 14.862, 25.965], [-19.38, 11.67, 25.965], [-15.162, 12.734, 25.965], [-20.276, 15.926, 25.965]]}, "structure_relaxed_by_DFT": {"cell_angstrom": [[3.321, 5.32, 0.0], [-14.445, 5.32, 0.0], [0.0, 0.0, 31.465]], "elements": ["O", "O", "O", "O", "O", "O", "Y", "Y", "Y", "V", "V", "V", "O", "O", "O", "O", "O", "O", "O", "O", "O", "O", "O", "O", "Y", "Y", "Y", "V", "V", "V", "O", "O", "O", "O", "O", "O", "O", "O", "O", "O", "O", "O", "Y", "Y", "Y", "V", "V", "V", "O", "O", "O", "O", "O", "O", "O", "O", "O", "O", "O", "O", "Y", "Y", "Y", "V", "V", "V", "O", "O", "O", "O", "O", "O", "Ga", "Ga", "Ga", "Ga", "Ga", "Ga", "Ga", "Ga", "Ga", "Ga", "Ga", "Ga", "Ga", "Ga", "Ga", "Ga", "Ga", "Ga", "Ga", "Ga", "Ga", "Ga", "Ga", "Ga", "Ga", "Ga", "Ga", "Ga", "Ga", "Ga", "Ga", "Ga", "Ga", "Ga", "Ga", "Ga", "Ga", "Ga", "Ga", "Ga", "Ga", "Ga", "Ga", "Ga", "Ga", "Ga", "Ga", "Ga", "Ga", "Ga", "Ga", "Ga", "Ga", "Ga", "Ga", "Ga", "Ga", "Ga", "Ga", "Ga"], "positions_angstrom": [[-5.544, 6.772, 5.5], [-11.466, 6.772, 5.5], [-2.943, 1.452, 5.5], [-8.184, 9.192, 5.501], [0.339, 3.871, 5.501], [-5.583, 3.871, 5.501], [-9.826, 7.982, 6.578], [-1.302, 2.661, 6.578], [-7.224, 2.661, 6.578], [-5.565, 5.322, 6.372], [-11.487, 5.322, 6.372], [0.357, 5.322, 6.372], [-4.141, 5.684, 7.326], [-10.063, 5.684, 7.326], [1.782, 5.684, 7.326], [-12.914, 4.96, 7.323], [-1.069, 4.96, 7.323], [-6.992, 4.96, 7.323], [-8.25, 7.56, 8.087], [0.273, 2.24, 8.087], [-5.649, 2.24, 8.087], [-5.48, 8.402, 8.085], [-11.402, 8.402, 8.085], [-2.879, 3.082, 8.085], [-8.525, 5.32, 8.95], [3.319, 5.32, 8.95], [-2.603, 5.32, 8.95], [-6.864, 7.98, 9.0], [1.659, 2.66, 9.0], [-4.263, 2.66, 9.0], [-6.654, 6.565, 9.915], [-12.576, 6.565, 9.915], [-0.731, 6.565, 9.915], [-10.393, 4.076, 9.915], [1.451, 4.076, 9.915], [-4.471, 4.076, 9.915], [-10.031, 9.386, 10.507], [-1.498, 4.068, 10.565], [-7.447, 4.072, 10.602], [-3.697, 6.562, 10.607], [-9.603, 6.559, 10.536], [-1.073, 1.244, 10.587], [-5.57, 5.313, 11.554], [-11.478, 5.324, 11.47], [0.352, 5.326, 11.524], [-9.825, 7.983, 11.436], [-1.3, 2.66, 11.5], [-3.918, 7.977, 11.527], [-8.465, 8.449, 12.365], [0.044, 3.129, 12.476], [-5.859, 3.122, 12.448], [-5.293, 7.512, 12.462], [-11.2, 7.533, 12.351], [-2.704, 2.214, 12.38], [-9.899, 4.854, 13.077], [1.912, 4.957, 13.181], [-3.955, 4.882, 13.21], [-7.205, 5.736, 13.203], [-13.126, 5.848, 12.943], [-1.265, 5.756, 13.145], [-6.941, 7.999, 13.895], [1.722, 2.694, 13.878], [-4.257, 2.63, 13.928], [-8.616, 5.355, 14.114], [0.083, -0.022, 14.005], [-2.576, 5.285, 14.158], [-8.641, 3.845, 15.088], [-10.728, 9.117, 14.631], [-2.333, 3.657, 14.888], [-8.974, 6.919, 14.801], [0.282, 1.362, 15.156], [-2.73, 6.848, 15.016], [-12.419, 9.596, 16.807], [-22.549, 15.848, 16.424], [-17.309, 12.927, 16.817], [-13.2, 14.179, 16.822], [-21.238, 11.676, 16.586], [-14.545, 10.872, 16.374], [-10.52, 11.609, 17.033], [-19.743, 13.788, 16.908], [-15.895, 15.112, 16.492], [-23.947, 12.516, 16.72], [-11.824, 7.46, 18.186], [-22.116, 13.769, 18.174], [-16.767, 10.869, 18.305], [-12.792, 11.824, 18.28], [-17.963, 15.144, 18.364], [-14.355, 8.576, 18.262], [-24.527, 14.731, 18.26], [-19.202, 11.595, 18.362], [-15.096, 12.984, 18.194], [-20.458, 15.854, 18.308], [-14.412, 9.201, 20.671], [-10.194, 10.265, 20.671], [-19.526, 12.394, 20.671], [-15.308, 13.458, 20.671], [-20.422, 16.65, 20.671], [-12.599, 11.138, 20.671], [-22.827, 17.522, 20.671], [-17.713, 14.33, 20.671], [-16.817, 10.074, 20.671], [-21.93, 13.266, 20.671], [-10.643, 12.394, 22.096], [-24.192, 13.458, 22.096], [-19.078, 10.265, 22.096], [-14.86, 11.329, 22.096], [-19.974, 14.522, 22.096], [-12.151, 9.01, 22.096], [-22.379, 15.394, 22.096], [-17.265, 12.202, 22.096], [-13.047, 13.266, 22.096], [-21.482, 11.138, 22.096], [-12.303, 9.733, 24.453], [-22.531, 16.118, 24.453], [-17.417, 12.926, 24.453], [-13.2, 13.99, 24.453], [-21.635, 11.862, 24.453], [-14.708, 10.606, 24.453], [-10.49, 11.67, 24.453], [-19.822, 13.798, 24.453], [-15.604, 14.862, 24.453], [-24.039, 12.734, 24.453], [-11.855, 7.605, 25.878], [-22.083, 13.99, 25.878], [-16.969, 10.797, 25.878], [-12.752, 11.862, 25.878], [-17.866, 15.054, 25.878], [-14.26, 8.478, 25.878], [-24.488, 14.862, 25.878], [-19.374, 11.67, 25.878], [-15.156, 12.734, 25.878], [-20.27, 15.926, 25.878]]}, "notes_on_the_results": {"warnings": ["Ga(010) is a costly face of α-Ga (1.32 J/m², against 0.75 for (100) by the same method), so it overstates how strongly gallium can hold."]}, "run_times": ["search of a film's placings with PET-MAD (132 atoms): 233 s on 16 vCPUs (AMD EPYC).", "r²SCAN+rVV10 relaxation of a slab, 5 runs (60 to 132 atoms): 52 to 506 s each on 16 vCPUs (AMD EPYC, Intel Xeon).", "r²SCAN+rVV10 levels of a slab (132 atoms): 239 s on 16 vCPUs (Intel Xeon)."]}